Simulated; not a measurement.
{"material": "amorphous SiO₂/largely crystalline HfO₂ with an oxide layer of B", "family": "dipole layers between amorphous silica and largely crystalline hafnia", "design": {"dopant": "B", "codopant": null, "share": 50}, "added_cations_1e14_per_cm2": {"B": 7.26}, "method": "Learned potentials made this structure. NEP89 quenched the two films, and PET-MAD relaxed them, and then, with every mass set to 25 u, melted the middle of the stack at 5000 K, held it at 3200 K for 4.5 ps, cooled it to 1400 K in 9 ps and then to 100 K, and relaxed it. r²SCAN at 500 eV (PAW, Γ point, dipole correction) then relaxed it for up to 12 steps, towards 0.12 eV/Å. Atoms tagged 0 stayed where the potentials put them, and those tagged 2 moved as one body. A threshold shift is the vacuum step of a blank, which is the same stack with a layer of HfO₂, less this stack's.", "check_against_measurements": "This method missed its check: for six elements, differences between mean shifts were 0.32 V off, where 0.25 was allowed and predicting no change gives 0.44. That supports a large change's direction, and not its size. The other quantities are unchecked. No measured shift was compared for B.", "limits": "There is no silicon channel, gate metal or fixed charge, and the layer was put at the interface by hand. The potentials have no explicit long-range electrostatics. PET-MAD's energies favour large dipoles more than r²SCAN's do, so it probably exaggerates differences between layers. The slab's free faces can set its gap.", "note": "This is one small glass. Its step scatters by about 0.8 V from glass to glass, so only the mean of many is a prediction. A state's shares are as the DFT code divides it among the atoms, and another division would give other shares.", "caution": "Some of these results are doubtful; see the notes after them.", "zero_of_the_shifts": "The blank only adds HfO₂ to HfO₂, which should shift nothing, yet its vacuum step lies 0.26 ± 0.05 V from that of the stack with no layer, for an unknown cause. So the zero of these shifts is unsure by about that much, and those from the blank were mostly more negative than the measured ones. This layer's mean shift is negative from the blank and positive from the stack with no layer, so the calculation doesn't show which way it moves a threshold.", "threshold_shift_of_all_cells_V": {"mean": -0.07, "standard_error": 0.08, "cells": 127, "mean_from_the_stack_with_no_layer": 0.189}, "r2SCAN": {"vacuum_step_hafnia_less_silica_eV": -2.043, "slab_gap_eV": 4.259, "highest_filled_state_shares": {"O": 0.95, "Si": 0.0, "Hf": 0.03, "B": 0.02}, "lowest_empty_state_shares": {"O": 0.39, "Si": 0.0, "Hf": 0.61, "B": 0.0}, "threshold_shift_V": 0.353, "largest_force_left_eV_per_angstrom": 0.037, "dopants": {"B": {"effective_coordination_number": 2.98, "oxygen_bond_angstrom": 1.368, "share_of_its_oxygens_on_Si": 0.26, "share_of_its_oxygens_on_Hf": 0.47}}, "Si_O_Si_bridges": 44, "oxygens_on_one_Si": 8, "O_O_bonds": 0}, "structure_from_the_learned_potentials": {"cell_angstrom": [10.5, 10.5, 29.0], "elements": "O O O O O O O O O Si O O Si Si O Si Si Si O O O O O O O Si O O O O O Si O O O O O O O O O O Si Si Si O Si O O O Si O O O Si Si O O Si Si Si O Si O Si Si O O Si O Si Si O Hf O O O O O O O Hf Hf O O O Hf Hf O Hf O O O Hf Hf O Hf O O O Hf O O O O O O Hf O O O O Hf O O Hf O Hf Hf O O O O Hf O Hf O O O O O Hf O Hf Hf O Hf Hf O Hf O Hf O O O B O B B O O B B O O O O B B O B O O O", "tags": "10010001001010111010110111011000110111100011001000000010111011111011000022212112122111212112221111111212121121222111112212211211122222122122212211111111111111111111", "positions_angstrom": [[2.317, 2.694, 10.255], [7.977, 2.748, 7.026], [0.426, 9.484, 7.609], [3.547, 9.872, 12.786], [2.584, 2.646, 5.899], [4.185, 0.449, 6.36], [9.515, 9.741, 5.422], [1.655, 5.908, 10.031], [2.039, 4.202, 7.925], [7.746, 1.691, 8.222], [0.11, 9.428, 12.316], [6.371, 1.012, 7.765], [2.338, 1.19, 9.652], [0.568, 9.525, 5.982], [5.778, 5.492, 13.65], [5.295, 5.027, 9.855], [1.728, 6.005, 11.647], [9.56, 9.828, 8.396], [6.302, 0.091, 10.604], [1.297, 8.131, 5.485], [8.691, 6.056, 10.27], [3.81, 0.551, 9.907], [8.597, 4.931, 5.785], [0.137, 6.081, 12.134], [7.526, 2.221, 9.709], [3.283, 3.343, 11.384], [0.085, 3.268, 6.397], [7.874, 6.653, 12.59], [5.796, 6.075, 10.994], [8.351, 9.051, 7.641], [9.152, 0.88, 8.226], [5.559, 10.349, 7.018], [3.821, 4.461, 15.068], [8.707, 4.196, 12.171], [2.138, 6.81, 7.66], [1.073, 0.454, 10.386], [9.699, 9.235, 9.871], [7.22, 2.288, 12.231], [2.507, 4.612, 12.082], [9.245, 4.48, 8.369], [2.243, 1.184, 8.051], [7.773, 6.522, 7.736], [9.036, 5.758, 11.826], [3.916, 8.393, 12.116], [9.147, 3.828, 6.86], [1.614, 5.299, 5.602], [4.93, 5.626, 15.038], [8.038, 7.598, 5.399], [1.598, 0.23, 5.649], [6.657, 4.666, 8.996], [1.607, 3.85, 6.407], [4.051, 5.562, 8.919], [10.165, 6.702, 6.765], [6.602, 9.758, 5.878], [7.427, 1.25, 10.997], [1.216, 6.734, 6.325], [3.657, 2.12, 12.369], [5.322, 7.873, 12.776], [4.977, 9.926, 9.798], [2.69, 1.112, 6.482], [6.23, 6.538, 12.496], [2.667, 7.296, 12.13], [10.231, 10.253, 11.006], [4.344, 8.661, 10.575], [3.821, 0.874, 13.37], [8.066, 5.465, 8.916], [4.681, 3.768, 10.677], [8.961, 2.532, 13.831], [8.619, 6.443, 6.363], [5.19, 9.317, 8.25], [2.451, 5.576, 8.673], [8.099, 9.102, 6.029], [5.527, 3.867, 21.784], [4.057, 7.368, 23.171], [2.762, 2.121, 23.546], [3.976, 5.879, 19.114], [5.204, 9.117, 23.596], [6.306, 7.359, 18.299], [4.221, 7.082, 15.148], [8.057, 3.869, 21.594], [3.227, 9.099, 15.702], [6.644, 5.617, 22.074], [1.393, 2.12, 22.071], [1.939, 2.161, 19.858], [9.403, 1.894, 19.306], [1.592, 5.597, 20.02], [1.394, 9.119, 22.069], [2.962, 2.954, 15.978], [10.455, 2.117, 23.598], [2.558, 0.343, 19.127], [10.344, 5.158, 16.69], [2.762, 9.122, 23.543], [2.761, 5.623, 23.545], [4.057, 0.367, 23.174], [8.379, 3.564, 19.552], [4.588, 0.652, 18.879], [2.686, 4.04, 19.398], [7.01, 0.357, 17.881], [7.09, 3.699, 18.022], [7.082, 5.532, 19.92], [5.563, 9.311, 18.16], [2.807, 7.369, 21.586], [1.542, 9.138, 19.972], [5.202, 5.617, 23.596], [7.089, 2.031, 15.155], [8.012, 5.62, 23.55], [6.849, 2.021, 19.97], [5.799, 2.052, 18.071], [0.277, 3.87, 21.784], [6.77, 9.177, 19.959], [0.278, 7.37, 21.783], [10.456, 9.119, 23.596], [9.308, 7.369, 23.176], [1.39, 7.303, 17.834], [1.065, 10.194, 17.684], [5.72, 5.335, 18.263], [9.17, 6.797, 18.011], [10.423, 8.582, 17.857], [4.056, 3.867, 23.174], [8.057, 0.369, 21.592], [9.23, 9.063, 19.393], [8.013, 2.121, 23.551], [8.059, 7.368, 21.592], [1.941, 10.452, 15.873], [4.46, 3.539, 18.446], [6.644, 2.119, 22.076], [3.718, 8.86, 18.667], [1.915, 4.145, 17.5], [5.474, 8.868, 16.235], [2.807, 0.369, 21.588], [5.529, 0.369, 21.784], [9.31, 0.368, 23.175], [0.278, 0.369, 21.78], [1.392, 5.621, 22.07], [2.565, 7.365, 19.395], [5.204, 2.118, 23.601], [6.645, 9.119, 22.074], [8.227, 0.362, 19.512], [5.531, 7.368, 21.783], [9.307, 3.868, 23.178], [8.013, 9.121, 23.549], [7.873, 7.429, 19.509], [2.804, 3.869, 21.59], [10.454, 5.619, 23.599], [8.94, 0.695, 11.292], [5.8, 1.652, 15.059], [5.856, 5.439, 16.336], [9.819, 5.571, 17.88], [4.358, 8.328, 15.681], [2.676, 1.388, 17.241], [0.717, 9.719, 14.554], [0.86, 4.249, 16.555], [9.035, 10.006, 15.392], [1.052, 3.433, 15.502], [9.794, 4.764, 18.955], [9.056, 0.876, 15.579], [5.015, 2.047, 16.121], [10.251, 9.548, 13.626], [8.281, 3.034, 12.744], [8.953, 9.566, 14.062], [8.384, 1.789, 14.811], [2.777, 1.326, 14.571], [9.193, 9.161, 16.422], [5.315, 0.929, 14.009]]}, "structure_after_r2SCAN": {"cell_angstrom": [10.5, 10.5, 29.0], "elements": "O O O O O O O O O Si O O Si Si O Si Si Si O O O O O O O Si O O O O O Si O O O O O O O O O O Si Si Si O Si O O O Si O O O Si Si O O Si Si Si O Si O Si Si O O Si O Si Si O Hf O O O O O O O Hf Hf O O O Hf Hf O Hf O O O Hf Hf O Hf O O O Hf O O O O O O Hf O O O O Hf O O Hf O Hf Hf O O O O Hf O Hf O O O O O Hf O Hf Hf O Hf Hf O Hf O Hf O O O B O B B O O B B O O O O B B O B O O O", "tags": "10010001001010111010110111011000110111100011001000000010111011111011000022212112122111212112221111111212121121222111112212211211122222122122212211111111111111111111", "positions_angstrom": [[2.291, 2.594, 10.295], [7.977, 2.748, 7.026], [0.426, 9.484, 7.609], [3.545, 9.736, 12.776], [2.584, 2.646, 5.899], [4.185, 0.449, 6.36], [9.515, 9.741, 5.422], [1.644, 5.848, 10.036], [2.039, 4.202, 7.925], [7.746, 1.691, 8.222], [0.083, 9.303, 12.271], [6.371, 1.012, 7.765], [2.325, 1.11, 9.652], [0.568, 9.525, 5.982], [5.754, 5.232, 13.703], [5.272, 4.954, 9.856], [1.72, 5.912, 11.651], [9.56, 9.828, 8.396], [6.302, 0.06, 10.603], [1.297, 8.131, 5.485], [8.66, 5.948, 10.332], [3.774, 0.435, 9.935], [8.597, 4.931, 5.785], [0.13, 5.97, 12.15], [7.531, 2.197, 9.724], [3.276, 3.235, 11.406], [0.085, 3.268, 6.397], [7.827, 6.458, 12.663], [5.739, 5.929, 11.074], [8.351, 9.051, 7.641], [9.152, 0.88, 8.226], [5.559, 10.349, 7.018], [3.892, 3.926, 15.122], [8.78, 4.054, 12.291], [2.138, 6.81, 7.66], [1.054, 0.363, 10.36], [9.659, 9.186, 9.852], [7.242, 2.199, 12.268], [2.522, 4.53, 12.084], [9.245, 4.48, 8.369], [2.243, 1.184, 8.051], [7.773, 6.522, 7.736], [9.021, 5.616, 11.882], [3.938, 8.263, 12.129], [9.147, 3.828, 6.86], [1.614, 5.299, 5.602], [4.914, 5.17, 15.096], [8.038, 7.598, 5.399], [1.598, 0.23, 5.649], [6.657, 4.666, 8.996], [1.607, 3.85, 6.407], [4.051, 5.562, 8.919], [10.165, 6.702, 6.765], [6.602, 9.758, 5.878], [7.439, 1.203, 10.999], [1.216, 6.734, 6.325], [3.608, 2.015, 12.434], [5.263, 7.665, 12.897], [4.988, 9.862, 9.819], [2.69, 1.112, 6.482], [6.184, 6.336, 12.584], [2.664, 7.204, 12.111], [10.217, 10.176, 10.992], [4.462, 8.56, 10.62], [3.825, 0.726, 13.381], [8.066, 5.465, 8.916], [4.648, 3.656, 10.629], [8.976, 2.309, 13.899], [8.619, 6.443, 6.363], [5.19, 9.317, 8.25], [2.451, 5.576, 8.673], [8.099, 9.102, 6.029], [5.463, 3.213, 21.893], [3.993, 6.714, 23.28], [2.698, 1.467, 23.655], [3.932, 5.215, 19.268], [5.14, 8.464, 23.706], [6.284, 6.74, 18.409], [4.089, 6.558, 15.277], [7.992, 3.215, 21.703], [3.203, 8.659, 15.685], [6.58, 4.964, 22.184], [1.329, 1.467, 22.18], [1.898, 1.515, 19.97], [9.307, 1.296, 19.409], [1.521, 4.946, 20.128], [1.33, 8.466, 22.178], [3.066, 2.516, 16.223], [10.391, 1.464, 23.707], [2.518, -0.288, 19.196], [10.259, 4.533, 16.782], [2.698, 8.468, 23.653], [2.696, 4.97, 23.654], [3.993, -0.286, 23.283], [8.284, 2.968, 19.658], [4.539, 0.022, 18.996], [2.634, 3.412, 19.509], [6.948, -0.258, 17.984], [6.975, 3.089, 18.142], [6.996, 4.908, 20.023], [5.514, 8.674, 18.277], [2.743, 6.716, 21.696], [1.458, 8.493, 20.056], [5.138, 4.963, 23.706], [7.145, 1.644, 15.218], [7.947, 4.966, 23.66], [6.764, 1.403, 20.074], [5.729, 1.416, 18.158], [0.213, 3.216, 21.894], [6.736, 8.534, 20.071], [0.214, 6.716, 21.893], [10.391, 8.465, 23.706], [9.244, 6.715, 23.286], [1.329, 6.689, 17.931], [1.155, 9.567, 17.705], [5.66, 4.74, 18.32], [9.119, 6.259, 18.031], [10.41, 8.034, 17.897], [3.992, 3.213, 23.284], [7.993, -0.285, 21.701], [9.174, 8.475, 19.42], [7.949, 1.467, 23.661], [7.994, 6.714, 21.702], [1.967, 10.055, 15.879], [4.316, 2.939, 18.299], [6.58, 1.466, 22.186], [3.689, 8.205, 18.816], [1.827, 3.619, 17.67], [5.396, 8.296, 16.358], [2.743, -0.284, 21.697], [5.465, -0.284, 21.894], [9.246, -0.286, 23.284], [0.214, -0.285, 21.89], [1.328, 4.967, 22.18], [2.49, 6.724, 19.494], [5.14, 1.464, 23.71], [6.581, 8.465, 22.183], [8.156, -0.251, 19.62], [5.467, 6.714, 21.892], [9.243, 3.215, 23.287], [7.949, 8.468, 23.658], [7.852, 6.798, 19.602], [2.74, 3.216, 21.699], [10.39, 4.966, 23.708], [8.95, 0.642, 11.297], [5.859, 1.284, 15.076], [5.836, 4.967, 16.408], [9.728, 5.009, 17.943], [4.274, 7.817, 15.755], [2.694, 0.855, 17.36], [0.765, 9.442, 14.494], [0.819, 3.673, 16.672], [9.118, 9.67, 15.416], [1.124, 2.873, 15.643], [9.63, 4.239, 19.052], [9.147, 0.549, 15.577], [5.078, 1.485, 16.2], [10.269, 9.305, 13.592], [8.322, 2.882, 12.823], [8.995, 9.232, 14.089], [8.443, 1.482, 14.843], [2.863, 1.003, 14.687], [9.298, 8.818, 16.449], [5.358, 0.756, 13.931]]}, "notes_on_the_results": {"known_limit": "The melt's height was fixed by an assumed volume for each oxide, mostly near its crystal's, so the added thickness largely repeats that input, and says little about which volumes suit a glass. Also, the blank's own HfO₂ opens about two Si–O–Si bridges a cell, and leaves about four more oxygens on one Si, so a gain in bridges against the blank needn't mean that a layer makes any. "}, "run_times": ["melt and quench of 2 cells with the learned potential PET-MAD, 64 runs (164 atoms): 2,351 to 4,803 s each on 4 vCPUs (AMD EPYC, Intel Xeon).", "r²SCAN relaxation, 128 runs (164 atoms): 96 to 655 s each on 16 vCPUs (AMD EPYC, Intel Xeon).", "HSE06 single point, 4 runs (164 atoms): 414 to 902 s each on 16 vCPUs (AMD EPYC, Intel Xeon)."]}